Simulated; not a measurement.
{"formula": "Pd7SnSb2", "space_group": "I4/mmm", "property": "plasma frequency and Fermi velocity", "method": {"name": "r²SCAN", "program": "The DFT code and BoltzTraP2 26.3.1", "known_error": "In our tests on 28 metals, its plasma frequencies missed the measured ones by 13% in the median and were mostly too high, most of all in the magnets Fe and FeSn, at 1.7 and 2.6 times the measured."}, "notes": ["BoltzTraP2 interpolated the bands from 741 irreducible k-points. The sums over the Fermi surface are at 300 K, without spin–orbit coupling. The plasma frequency is Drude's, unscreened. All electrons are taken to have one mean free path λ, which isn't calculated. Correlations that make electrons heavier are left out."], "structure": {"cell": {"a": 4.025, "c": 22.144}, "sites": [["Pd", "2a", 0, 0, 0], ["Pd", "4d", 0, 0.5, 0.25], ["Pd", "8g", 0, 0.5, 0.0899], ["Sn", "2b", 0, 0, 0.5], ["Sb", "4e", 0, 0, 0.1687]], "relaxed_in": "r²SCAN", "starting_structure": "a calculated one from the Alexandria database"}, "values": {"plasma_frequency_eV": 4.11, "rms_fermi_velocity_1e5_m_per_s": 6.57, "resistivity_times_mean_free_path_1e-16_ohm_m2": 20.8, "lowest_plasma_frequency_eV": 3.99, "highest_plasma_frequency_eV": 4.34, "resistivity_times_mean_free_path_along_best_axis_1e-16_ohm_m2": 19.4, "resistivity_times_mean_free_path_along_worst_axis_1e-16_ohm_m2": 21.5}, "ground_state": {"method": "r²SCAN", "program": "dft", "energy_above_hull_meV_per_atom": 30, "magnetic_order": "none"}, "notes_on_the_results": {"notes": ["The plasma frequency is 3.99 eV in the ab plane and 4.34 along c, with a root mean square of 4.11. On their own k-mesh, these sums have 0.27 states per eV and atom at the Fermi level.", "The resistivity times λ is 21.5 × 10⁻¹⁶ Ω m² in the ab plane and 19.4 along c, with a harmonic mean of 20.8."]}, "run_times": {"this_property": ["r²SCAN single point with band energies (10 atoms, 256 k-points, bands at 60 k-points): 27 s on 4 vCPUs (AMD EPYC).", "r²SCAN single point with band energies, 6 runs (10 atoms, 256 k-points): from 8 s (bands at 119 k-points) to 30 s (bands at 741 k-points) on 16 vCPUs (AMD EPYC), summing to 2.0 min.", "BoltzTraP2, band interpolation and Boltzmann transport, 4 runs (10 atoms, 7 bands): from 6 s (119 irreducible k-points) to 11 s (741 irreducible k-points) on 4 vCPUs (AMD EPYC), summing to 32 s.", "Together these used 36 vCPU-minutes."]}}